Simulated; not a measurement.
{"formula": "Pb10O4(BO3)3I3", "space_group": "Cc", "property": "refractive index and optical absorption", "method": {"name": "r²SCAN by independent particles, moved to HSE06's gap, without excitons, local fields, phonons or spin–orbit coupling", "program": "dft", "known_error": "In our tests on 54 crystals with direct gaps over 1.2 eV, it missed the refractive index measured below the gap by 3% on average, while Abbe numbers were about a quarter too high, and absorption near the edge was often only half the measured."}, "notes": ["If p, d or f levels of Pb and I form a band edge, spin–orbit coupling mixes them, which can brighten a weak or forbidden transition, though not one that parity forbids, and can shrink the spread between polarisations.", "The onsets share the error of HSE06's gap. In our tests on ten halides of Tl or Pb, HSE06 without spin–orbit coupling missed the measured gap by 0.3 eV on average, either way.", "In our tests on five halides of Tl or Pb, HSE06's gap with the coupling was 0.4 to 1.0 eV narrower than the measured one.", "The remaining notes are on the crystal's structure and ground state.", "The gap in r²SCAN is typically 20 to 30% too narrow, by our tests.", "With spin–orbit coupling a gap in r²SCAN is usually too narrow, so it needn't be nearer the real one than the gap without."], "caution": "Some of these results are doubtful; see the notes after them.", "structure": {"cell": {"a": 16.91, "b": 9.132, "c": 17.2, "beta": 115.8}, "sites": [["Pb", "4a", 0, 0.0266, 0], ["Pb", "4a", 0.0603, 0.4706, 0.7936], ["Pb", "4a", 0.112, 0.3203, 0.598], ["Pb", "4a", 0.1708, 0.0317, 0.8902], ["Pb", "4a", 0.183, 0.2535, 0.2318], ["Pb", "4a", 0.2559, 0.3537, 0.4518], ["Pb", "4a", 0.2971, 0.3353, 0.829], ["Pb", "4a", 0.3696, 0.2508, 0.0576], ["Pb", "4a", 0.388, 0.0422, 0.4056], ["Pb", "4a", 0.4342, 0.3377, 0.6867], ["B", "4a", 0.0276, 0.2526, 0.3884], ["B", "4a", 0.0812, 0.0854, 0.7088], ["B", "4a", 0.4743, 0.0881, 0.592], ["O", "4a", 0.0159, 0.3611, 0.1768], ["O", "4a", 0.0361, 0.2088, 0.4692], ["O", "4a", 0.0362, 0.1281, 0.6232], ["O", "4a", 0.0733, 0.0568, 0.2333], ["O", "4a", 0.0945, 0.3234, 0.3798], ["O", "4a", 0.1344, 0.182, 0.7697], ["O", "4a", 0.1969, 0.4644, 0.3169], ["O", "4a", 0.2539, 0.1524, 0.3647], ["O", "4a", 0.3045, 0.1418, 0.927], ["O", "4a", 0.3659, 0.442, 0.9638], ["O", "4a", 0.4248, 0.1816, 0.5272], ["O", "4a", 0.4499, 0.2751, 0.8181], ["O", "4a", 0.483, 0.0575, 0.0737], ["I", "4a", 0.1544, 0.353, 0.0073], ["I", "4a", 0.273, 0.048, 0.638], ["I", "4a", 0.3992, 0.35, 0.2862]], "relaxed_in": "r²SCAN", "starting_structure": "a measured one from the Crystallography Open Database"}, "values": {"refractive_index_at_long_wavelengths": 2.22, "electronic_permittivity": 4.94, "refractive_index_at_589_nm": 2.33, "refractive_index_at_589_nm_by_polarisation": {"along a": 2.28, "perpendicular to the ab plane": 2.34, "along b": 2.35}, "birefringence_at_long_wavelengths": 0.06, "birefringence_at_589_nm": 0.075, "abbe_number": 16, "onset_of_direct_absorption_at_1_per_μm_eV": 3.63, "onset_above_band_gap_eV": 0.33, "onset_of_direct_absorption_at_10_per_μm_eV": 4.02, "direct_absorption_at_589_nm_per_μm": 0, "efficiency_of_an_ideal_solar_cell_0.5_μm_thick_by_direct_absorption_percent": 0.9}, "ground_state": {"method": "r²SCAN", "program": "dft", "energy_above_hull_meV_per_atom": 4, "magnetic_order": "none"}, "notes_on_the_results": {"notes": ["Every transition is moved up by 0.55 eV, which makes the least direct gap 3.37 eV, as in HSE06. The band gap in HSE06 is 3.30 eV, and without phonons nothing is absorbed between the two.", "The transition across r²SCAN's least direct gap, at Γ, is weak: its Kane energy 2|p|²/m is 0.05 eV, as a mean over polarisations. The first transition at that point whose mean Kane energy is 1 eV or more lies 0.54 eV higher.", "Some polarisation reaches 1 per μm at 3.49 eV, and at 3.75 eV all of them do, a spread of 0.26 eV. The first polarisation lies at 6° from c and the last nearly perpendicular to the bc plane, 90° apart.", "Up to 10 eV, the mean ε₂, smoothed by 0.1 eV, has a peak of 7.9 at 5.6 eV.", "Spin–orbit coupling, which is left out, narrows the least direct gap by 0.28 eV, and may move the onsets by as much. A solar cell's efficiency could be far from this one.", "The remaining notes are on the crystal's structure and ground state.", "The ground state's band edges weren't searched for again with spin–orbit coupling, so its gap with that may be too wide."]}, "run_times": {"this_property": ["HSE06 single point with band energies (58 atoms, 4 k-points, bands at 3 k-points): 1.7 min on 32 vCPUs (Intel Xeon).", "r²SCAN single point with independent-particle optics (58 atoms, 15 k-points, 504 bands, k·p interpolation between the k-points): 4.5 min on 16 vCPUs (Intel Xeon).", "r²SCAN single point with independent-particle optics (58 atoms, 15 k-points, 1 k-point for the optics, 105 empty bands): 58 s on 16 vCPUs (AMD EPYC).", "Together these used 2.4 vCPU-hours."]}}